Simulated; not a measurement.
{"formula": "Sr2AgSi3", "space_group": "Fmmm", "property": "Bader charges", "method": {"name": "r²SCAN, with Bader's analysis of the density", "program": "our DFT code", "known_error": "In our tests on over 100 crystals, our DFT code's and VASP's mean charges of an element differed by 0.01 e in the median, and by about 0.3 e at most, in perchlorates, where our DFT code's match a calculation with all the electrons."}, "notes": ["Sites are numbered by element in the order of the structure's list, and are given only where an element's atoms differ by 0.05 e or more.", "A Bader charge is not an oxidation state: in a salt it's usually smaller, and in an alloy it also counts how the atoms share the space.", "Our own script averages the atoms' charges, and gives any maximum of the density on a bond between two like atoms of a non-metal or metalloid to those atoms.", "Electrons between the atoms, as in an electride, count as an atom's unless the density has a maximum there."], "structure": {"cell": {"a": 8.458, "b": 9.287, "c": 14.616}, "sites": [["Sr", "8f", 0.25, 0.25, 0.25], ["Sr", "8h", 0, 0.2478, 0], ["Ag", "8i", 0, 0, 0.3336], ["Si", "8i", 0, 0, 0.1613], ["Si", "16n", 0.2431, 0, 0.0807]], "relaxed_in": "r²SCAN", "starting_structure": "a calculated one, made by putting other elements into a structure from the Materials Project or the Crystallography Open Database and relaxing it with the learned potential PET-OMat"}, "values": {"mean_charges_e": {"Sr": 1.39, "Ag": -0.69, "Si": -0.7}, "charges_of_unlike_sites_e": {"Si1": -0.73, "Si2": -0.68}, "mean_basin_volumes_Å3": {"Sr": 19.6, "Ag": 26.4, "Si": 25.9}}, "ground_state": {"method": "r²SCAN", "program": "our DFT code", "energy_above_hull_meV_per_atom": 0, "magnetic_order": "none"}, "run_times": {"this_property": ["Our DFT code, r²SCAN single point with Bader charges (12 atoms, 360 k-points): 11 s on 16 vCPUs (AMD EPYC)."]}}